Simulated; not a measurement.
{"formula": "CaSn(BO3)2", "space_group": "R-3", "property": "core-level shift in X-ray photoemission", "of": {"line": "B 1s", "reference": "ZrB₂, in space group 191"}, "method": {"name": "r²SCAN without spin–orbit coupling, with a core electron taken out of one atom in a supercell of 80 atoms, and the valence electrons relaxed (ΔSCF). Our own script subtracts the reference crystal's result", "program": "VASP 6.6.1, with our DFT code and pydefect 0.10.1 for a charged supercell's images", "known_error": "In our tests on 16 lines of oxides with a gap, 11 shifts were 0.4 to 1.5 eV above the measured ones, by 1.1 on average, and the others, which were Ti's and those of the narrow-gap Bi₂O₂Se, were up to 0.8 below them."}, "notes": ["The hole leaves the supercell charged. The screening part includes a correction of +0.68 eV for its periodic images, with the electrons' permittivity of 2.8 to 3.2 that our DFT code gives in r²SCAN.", "Counted from the valence band's top, as the known error's measurements of such crystals are too, a shift tells as much of that top as of the atom's charge. Counted from the Fermi level, as most spectra are, the line would lie higher by up to that top's real distance from the conduction band. The top is r²SCAN's, whose error differs between kinds of state, so a small shift between two crystals with unlike tops may be the functional's.", "A positive shift is a higher binding energy than the reference's. The initial-state part is from the level's depth in the ground state, and the screening part is positive where the hole is screened less well than in the reference. Satellites, vibrations and surfaces are left out.", "The level's depth is from the crystal's own cell, and the screening part from two runs of the supercell with the same settings, with the hole and without. There the hole's atom is a species of its own, and the others may have softer PAW files.", "The reference was calculated at its measured structure.", "The remaining notes are on the crystal's structure and ground state.", "The gap in r²SCAN is typically 20 to 30% too narrow, by our tests."], "structure": {"cell": {"a": 4.868, "c": 16.104}, "sites": [["Ca", "3a", 0, 0, 0], ["Sn", "3b", 0, 0, 0.5], ["B", "6c", 0, 0, 0.2396], ["O", "18f", 0.0292, 0.7331, 0.2419]], "relaxed_in": "r²SCAN", "starting_structure": "a measured one from the Crystallography Open Database"}, "values": {"binding_energy_from_the_valence_band_top_eV": 188.98, "binding_energy_shift_eV": 1.08, "initial_state_part_eV": -1.84, "screening_part_eV": 2.93, "counted_from": "the valence band's top", "reference_counted_from": "the Fermi level"}, "ground_state": {"method": "r²SCAN", "program": "our DFT code", "energy_above_hull_meV_per_atom": 0, "magnetic_order": "none"}, "run_times": {"this_property": ["Our DFT code, r²SCAN DFPT permittivity and Born charges with their ground state (10 atoms, 98 k-points, 98-point k-mesh for the density and further k-points of its own for the field's response): 5 s on 16 vCPUs (AMD EPYC).", "pydefect, image-charge correction: 1 s on 4 vCPUs (Intel Xeon).", "Its runs, timed or not, include those on its reference."]}}